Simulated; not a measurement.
{"formula": "CsDyGeI6", "space_group": "P312", "property": "band gap", "method": {"name": "HSE06, without phonons or spin–orbit coupling, but for the values that name the coupling", "program": "our DFT code", "known_error": "In our tests on six semiconductors with 4f electrons in the core, HSE06's gap was narrower than the measured one, mostly an edge of absorption, by 0.35 eV on average and by up to 0.6."}, "notes": ["HSE06's band edges were sought on its k-mesh, at points where the ground state's bands lie at or near their edges, and where its own levels pointed to a narrower gap. So a place that symmetry doesn't fix is usually taken from those bands, and is only rough.", "Real 4f levels can lie within the gap, and absorb light below it.", "Coordinates of k are in the reciprocal axes of the conventional cell.", "The remaining notes are on the crystal's structure and ground state.", "Dy is calculated as trivalent, with its 4f electrons held in the core, so their moment and levels are left out. Its PAW file is pslibrary's, regenerated with an added f projector that was set by agreement with VASP.", "The ground state's values with spin–orbit coupling are our DFT code's without it, plus the changes that VASP finds in r²SCAN, since our DFT code can't add it with our PAW files that hold 4f electrons in the core."], "caution": "The crystal's structure or ground state is in some doubt; see the notes after the results.", "values": {"band_gap_eV": 3.81, "gap_type": "indirect, but nearly direct", "valence_top_at": "near k = (0.2, 0.2, 0.5)", "conduction_bottom_at": "near k = (0.66, −0.32, 0.29)", "least_direct_gap_eV": 3.82, "least_direct_gap_at": "near k = (0.67, −0.33, 0.33)", "band_gap_with_spin_orbit_eV": 3.62, "least_direct_gap_with_spin_orbit_eV": 3.62}, "structure": {"cell": {"a": 7.702, "c": 8.465}, "sites": [["Cs", "1a", 0, 0, 0], ["Dy", "1d", "1/3", "2/3", 0.5], ["Ge", "1f", "2/3", "1/3", 0.5], ["I", "6l", 0.3672, 0.0024, 0.2949]], "relaxed_in": "r²SCAN+rVV10", "starting_structure": "a calculated one from the Alexandria database"}, "ground_state": {"method": "r²SCAN+rVV10", "program": "our DFT code", "energy_above_hull_meV_per_atom": 47, "band_gap_eV": 3.3, "band_gap_with_spin_orbit_eV": 3.11, "magnetic_order_without_4f_moments": "none"}, "notes_on_the_results": {"notes": ["At their nearest, the two edges' k-points lie 0.26 Å⁻¹ apart.", "The gap with spin–orbit coupling is HSE06's, less the 0.19 eV that the coupling takes from the gap in VASP's r²SCAN on this structure. That is only an estimate, and may be too wide, since VASP's band edges weren't searched for. The least direct gap with it is estimated in the same way. The coupling can't be added in our DFT code, since our PAW files with 4f electrons in the core are only scalar-relativistic.", "The remaining notes are on the crystal's structure and ground state.", "The ground state's band edges weren't searched for again with spin–orbit coupling, so its gap with that may be too wide."]}, "run_times": {"this_property": ["Our DFT code, HSE06 single point with band energies (9 atoms, 3×3×3 k-mesh, bands at 3 k-points): 62 s on 16 vCPUs (AMD EPYC)."]}}